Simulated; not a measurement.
{"film": "amorphous In–Ga–Zn oxide (In:Ga:Zn = 1:1:2)", "defect": "one H in an oxygen vacancy", "series": "Single H atoms in oxygen vacancies in amorphous In–Ga–Zn oxide (In:Ga:Zn = 1:1:2), from site to site", "method": "Plane-wave PAW DFT in our DFT code, at the one k-point (¼, ¼, ¼) and at the film's own fixed lattice. r²SCAN found the structures, with the middle of a smooth cutoff at 330 eV in the searches and then at 540 eV. HSE06, DD-PBE0 and HISS are single points at those structures, at 510 eV. DD-PBE0 has 1/ε∞ = 0.28 of exact exchange, by the film's calculated ε∞, and HISS is a double range-separated hybrid. An even number of electrons was relaxed without spin, and then tested for a lower magnetic state in r²SCAN, but in the hybrids only at saddles with a narrow gap. \"HSE06, relaxed\" is no single point, but has each structure converged again in HSE06. At each charge DFT relaxed starting structures about the site, and for a full shell that stayed there a learned potential proposed more. The lowest form at the site was taken, which needn't be the lowest in the cell. Where hops were searched, it then settled, step by step, into any lower minimum that it reaches with its electrons kept, either over less than 0.2 eV or, if that minimum is no hop away, by a way no higher than its lowest hop. Values are for the settled form unless they say otherwise. Only forms with the H on metal were searched, and a hydroxyl beside trapped electrons may lie lower. Further electrons count as the defect's if a metal within 4.2 Å of the H has a good share of them, so their trap may be a new bond beside it. Some starts at −1 moved metals or an O by 1 to 3 Å to make room for one, and how fast such a form arises is unknown. The learned potential followed up only the first round of those starts, and only where that gave a new or lower form. A formation energy has the Fermi level at the conduction edge, counts O from ½O₂ and H from ½H₂ at rest, and has Kumagai and Oba's correction for a charge's images. A level (q/q′) is the Fermi level at which those charges tie. Levels are counted from the same method's conduction edge in the perfect cell, with its atoms at rest, so a negative one is in the gap and a positive one in the band. That edge is at Γ, from a 2×2×2 mesh. Electrons that spread over more than a quarter of the atoms are the band's, and give no value. Atoms' shares and charges, lengths and harmonic wavenumbers are r²SCAN's. A free energy adds the ideal gas and three modes for each atom that comes or goes, and no other change in the film's vibrations or edges. To see whether the glass itself had relaxed, each full shell's form was undone, with any missing O put back in the best of up to 25 holes. A form one hop away wasn't, and may include such a gain. It's the end of one of the lowest few hops, and others may end lower. In, Ga and Zn count as bonded to O within 2.65, 2.35 and 2.5 Å, and to H within 2.45, 2.2 and 2.25. A bond to O is broken or made if it passes that by 0.15 Å on both sides. Coordinates are in Å from the O, the vacant site, the H or the middle of two H.", "film's_making": "The film is modelled by 8 cubic, periodic and stoichiometric cells of 162 atoms, with no surface and no hydrogen of their own. A learned potential cooled each from a melt, at 30 K/ps from 1,900 to 700 K, at no pressure. Most compositions were cooled more slowly, but those like this one then tend to crystallise. r²SCAN relaxed the cells to zero pressure, though a cube keeps a shear stress of about 1 GPa, and aged them: it put a vacancy (neutral, and +2) or a proton at each O, or a hydride beside each metal atom, relaxed, undid that and relaxed again, and kept any form that was over 0.04 eV lower with no O–O or metal–metal bond. A wider search can still find lower ones. A sputtered or ALD film isn't made so, and its structure may differ.", "known_errors": "At 34 sites r²SCAN's search was repeated with twice the effort and another seed. Of their 60 forms, 49 kept their energy within 0.05 eV. Seven came out lower, by up to 0.4 eV (about 30% of r²SCAN's gap), and four higher, by up to 0.75. Forms in five compositions were relaxed again in cells eight times as large, in r²SCAN at the lower cutoff and with no new search. Some bare vacancies then gave their electrons to the band, and fell by 0.4 to 1.5 eV (30% of r²SCAN's gap or more), so the small cell can hold forms that a film wouldn't. They were all three neutral ones whose filled level lay within 0.3 eV of the conduction edge, three of 13 from there to 0.7, and seven of nine at +1 within 0.6, but none of 13 deeper forms. With electrons kept at the defect, 39 levels moved by 0.05 eV (root mean square; 4% of that gap), and 81 formation energies by 0.06, but 20 others, in which more than five atoms move over 0.5 Å, by 0.18 (15%). At the same structures, 16 r²SCAN levels differed in VASP by 0.04 eV, and 40 formation energies by 0.07 (root mean squares; 3 and 5% of the gap). From each method's conduction edge, 29 levels lay on average 0.57 eV higher in r²SCAN than in the RPA with G₀W₀'s edge, and 0.40 higher in HSE06 (19 and 14% of G₀W₀'s gap). DD-PBE0's and HISS's differed from the RPA's by 2 and 5% of it (root mean squares), though their gaps are 17% wider. Those tests were made before starts that rearrange the film were added at −1. With about twice the starts, that form's energy then stayed within 0.05 eV at 11 of 16 sites, fell at two, by up to 0.7 eV (about half of r²SCAN's gap), and rose at three, by up to 0.5. In cells eight times as large, 20 forms with two electrons trapped beside one H were relaxed again too. Five of the nine whose filled level lay over r²SCAN's conduction edge or within 0.3 eV of it gave them to the band, but none of 11 deeper ones. With their electrons kept, their levels moved by 0.05 eV (root mean square; 3% of r²SCAN's gap). ", "lab_check": "We found no measured thermodynamic level or formation energy of this defect in an amorphous film, so those and their trends with composition are unchecked. In crystalline ZnO, r²SCAN makes H on an O site a shallow donor, as is observed. Five of hydrogen's harmonic wavenumbers in crystalline ZnO and In₂O₃ were 5.3% from measured ones in r²SCAN (root mean square, with the stretches' anharmonicity taken out), which just misses our bar of 5%. This defect's two were 8% low and 5% high. HSE06's gap of amorphous InGaZnO₄ is 21% under measured ones, and DD-PBE0's and HISS's are 8 to 9% over.", "cell": {"atoms": "In18 Ga18 Zn36 O90", "side_Å": 12.61, "film's_density_g/cm³": 5.67}, "site": "cell 3, site 122 (InGaZn2), an O that was chosen at random, apart from its cell's others", "that_O_in_the_perfect_film": {"its_metals_(and_how_many_O_each_has)": "Ga at 1.91 Å (5 O), Zn at 1.96 Å (4 O), Zn at 2.06 Å (4 O), In at 2.12 Å (5 O)", "Bader_charge_e": -1.32, "electron's_potential_energy_over_the_mean_at_O_eV": 0.27, "atoms_within_3.5_Å_xyz": "O 0.00 0.00 0.00; Ga -0.38 0.44 -1.82; Zn 1.72 0.01 0.94; Zn -0.85 1.13 1.49; In -1.44 -1.56 0.06; O -2.35 -0.14 1.32; O 0.97 1.26 2.23; O -0.87 -1.69 -1.98; O -2.37 0.46 -1.58; O -0.44 2.34 -1.63; O 2.96 -0.17 -0.48; O 1.11 0.09 -2.83; O 1.88 -2.07 1.30; Zn 2.64 -2.11 -0.80; O -0.91 -3.03 1.44"}, "cell's_gap_eV": {"r²SCAN": 1.29, "HSE06": 2.4, "DD-PBE0": 3.38, "HISS": 3.33, "HSE06, relaxed": 2.46}, "calculated_static_permittivity_in_the_correction": 11.5, "charges": [{"charge": "+1", "starting_structures": "27", "hydrogen_is": "H on metal", "hydrogen": [{"nearest_O_Å": 2.621, "its_metals": "In at 1.85 Å (4 O), Zn at 1.98 Å (4 O)", "Bader_charge_e": -0.44}], "from_the_chosen_site_Å": 0.58, "film's_change": {"furthest_move": "Zn by 1.94 Å", "move_over_0.5_Å": "5 Zn, 2 O, 1 In and 1 Ga", "bonds_broken": "1 In–O and 4 Zn–O", "bonds_made": "1 In–O, 1 Ga–O and 5 Zn–O"}, "atoms_within_3.5_Å_xyz": "H 0.00 0.00 0.00; In -1.51 -1.04 -0.21; Zn -0.78 1.70 0.66; O -2.40 0.50 0.93; O 0.95 1.90 1.57; O 2.67 0.38 -0.68; O -1.14 -1.09 -2.32; O -0.58 2.46 -1.32; Zn 2.26 -1.47 -0.97; Ga -0.83 1.02 -2.57; O -1.06 -2.54 1.17; Zn 2.42 2.14 0.18; O 1.94 -2.46 0.96; O 0.84 0.47 -3.14; Ga 0.50 -2.45 2.17; Zn 0.67 0.84 3.21", "H's_wavenumbers_cm⁻¹": [1449, 768, 567], "formation_energy_eV": {"r²SCAN": 2.76, "HSE06": 2.78, "DD-PBE0": 3.22, "HISS": 3.39, "HSE06, relaxed": 2.84}, "of_which_the_images'_correction_in_r²SCAN_eV": 0.12, "a_lower_form_one_hop_away": {"hop": "from H on metal to a hydroxyl", "barrier_in_r²SCAN_eV": 1.21, "formation_energy_eV": {"r²SCAN": 2.35, "HSE06": 2.22, "DD-PBE0": 2.65, "HISS": 2.73, "HSE06, relaxed": 2.29}}, "to_add_for_a_free_energy_eV": {"note": "Those two gases can't be in equilibrium together. In H₂, water sets a far lower potential for O, which wasn't calculated."}}, {"charge": "0", "starting_structures": "12, of which 5 gave electrons to the conduction band", "hydrogen_is": "H on metal", "hydrogen": [{"nearest_O_Å": 2.551, "its_metals": "Zn at 1.69 Å (3 O), In at 1.92 Å (3 O), Zn at 2.23 Å (4 O)", "Bader_charge_e": -0.45}], "trapped_electrons": {"of_the_highest_filled_level": "In with 3 O has 28% (and gains 0.61 e), In with 5 O has 7% (and gains 0.11 e)", "closest_of_those_metals": "In–In at 3.19 Å, against 3.48 in the perfect film"}, "from_the_chosen_site_Å": 0.66, "film's_change": {"furthest_move": "O by 1.20 Å", "move_over_0.5_Å": "5 O, 2 Zn and 1 Ga", "bonds_broken": "1 In–O and 2 Zn–O", "bonds_made": "1 Ga–O and 3 Zn–O"}, "trapped_electrons'_Kohn–Sham_level_eV": {"r²SCAN": -0.42, "HSE06": -1.02, "DD-PBE0": -1.91, "HISS": -1.6, "HSE06, relaxed": -1.0}, "formation_energy_eV": {"r²SCAN": 4.18, "HSE06": 4.15, "DD-PBE0": 4.24, "HISS": 4.67, "HSE06, relaxed": 4.16}}, {"charge": "−1", "starting_structures": "113, of which 64 gave electrons to the conduction band and 4 trapped their charge elsewhere in the film", "hydrogen_is": "H on metal", "hydrogen": [{"nearest_O_Å": 2.535, "its_metals": "Zn at 1.65 Å (3 O), In at 2.06 Å (3 O), Zn at 2.06 Å (4 O)", "Bader_charge_e": -0.48}], "trapped_electrons": {"of_the_highest_filled_level": "In with 3 O has 26% (and gains 0.91 e), In with 5 O has 9% (and gains 0.23 e)", "closest_of_those_metals": "In–In at 2.90 Å, against 3.48 in the perfect film"}, "from_the_chosen_site_Å": 0.48, "film's_change": {"furthest_move": "O by 1.38 Å", "move_over_0.5_Å": "6 O, 3 Zn and 1 Ga", "bonds_broken": "1 In–O and 2 Zn–O", "bonds_made": "2 Ga–O and 3 Zn–O"}, "atoms_within_3.5_Å_xyz": "H 0.00 0.00 0.00; Zn 1.50 0.08 0.70; In -1.53 -1.38 -0.01; Zn -0.78 1.69 0.88; O -2.29 0.39 1.02; O -1.10 -1.00 -2.18; O 0.90 1.63 1.88; Ga -0.69 0.95 -2.40; O -0.49 2.38 -1.14; O 1.75 -1.73 1.46; O 2.86 0.12 -0.65; O 1.01 0.48 -2.97", "H's_wavenumbers_cm⁻¹": [1546, 785, 701], "trapped_electrons'_Kohn–Sham_level_eV": {"r²SCAN": -0.18, "HSE06": -0.76, "DD-PBE0": -1.63, "HISS": -1.25, "HSE06, relaxed": -0.87}, "formation_energy_eV": {"r²SCAN": 4.23, "HSE06": 3.91, "DD-PBE0": 3.59, "HISS": 4.08, "HSE06, relaxed": 3.87}, "of_which_the_images'_correction_in_r²SCAN_eV": 0.09, "to_add_for_a_free_energy_eV": {"note": "Those two gases can't be in equilibrium together. In H₂, water sets a far lower potential for O, which wasn't calculated."}}], "level_(+1/−1)_from_the_conduction_edge_eV": {"r²SCAN": 0.74, "HSE06": 0.57, "DD-PBE0": 0.18, "HISS": 0.34, "HSE06, relaxed": 0.51}, "that_level_with_the_lower_forms_one_hop_away_eV": {"r²SCAN": 0.94, "HSE06": 0.85, "DD-PBE0": 0.47, "HISS": 0.67, "HSE06, relaxed": 0.79}, "stable_charge_at_the_conduction_edge,_before_any_hop": {"r²SCAN": "+1", "HSE06": "+1", "DD-PBE0": "+1", "HISS": "+1", "HSE06, relaxed": "+1"}, "those_methods_agree_on_it": true, "formation_energy_of_this_site's_vacancy_with_no_H,_before_any_settling_elsewhere,_by_charge_eV": {"+2": {"r²SCAN": 2.54, "HSE06": 2.72, "DD-PBE0": 3.59, "HISS": 3.69, "HSE06, relaxed": 2.83}, "0": {"r²SCAN": 3.39, "HSE06": 3.21, "DD-PBE0": 3.29, "HISS": 3.58, "HSE06, relaxed": 3.21}}, "energy_of_filling_it_from_H₂,_for_each_H,_with_electrons_at_the_conduction_edge_eV": {"from charge 0 to +1": {"r²SCAN": -0.64, "HSE06": -0.43, "DD-PBE0": -0.07, "HISS": -0.19, "HSE06, relaxed": -0.37}, "from charge +2 to +1": {"r²SCAN": 0.22, "HSE06": 0.06, "DD-PBE0": -0.37, "HISS": -0.3, "HSE06, relaxed": 0.02}}, "notes": ["At charge +1, the film doesn't go back once the defect is undone, but in r²SCAN stays 0.09 eV over where it began.", "At charge 0, in r²SCAN, the highest filled level lies over the conduction edge or within 0.6 eV of it, so in a larger cell the band may take its electrons.", "At charge −1, in r²SCAN, the highest filled level lies over the conduction edge or within 0.3 eV of it, so in a larger cell the band may take its electrons."], "note_on_the_runs": "A run of rough relaxations has up to four, with the time of all and the steps of the longest.", "run_times": ["rough r²SCAN relaxations of a search, in our DFT code, 21 runs (162 atoms): 47 to 492 s each on 8 vCPUs (AMD EPYC).", "relaxations with a learned potential, and not DFT, 2 runs (162 atoms): 7 to 8 s each on one shared H100.", "rough r²SCAN relaxations of a search, in our DFT code, 63 runs (162 atoms): 152 to 2,417 s each on 4 vCPUs (AMD EPYC, AMD EPYC 9755, Intel Xeon).", "r²SCAN relaxation and single point, in our DFT code, 6 runs (162 atoms): 170 to 1,091 s each on 8 vCPUs (AMD EPYC, AMD EPYC 9755).", "single points in HSE06, DD-PBE0, HISS, with the search for lower states, in our DFT code, 3 runs (162 atoms): 41 to 142 s each on one H100.", "HSE06 relaxation and single point, in our DFT code, 3 runs (162 atoms): 23 to 61 s each on one H100.", "single points in HSE06, DD-PBE0, HISS, with the search for lower states, in our DFT code, 2 runs (162 atoms): 48 to 71 s each on one H200.", "HSE06 relaxation and single point, in our DFT code, 2 runs (162 atoms): 19 to 26 s each on one H200.", "r²SCAN force constants by finite differences, in our DFT code, 3 runs (162 atoms): 187 to 254 s each on 8 vCPUs (AMD EPYC, AMD EPYC 9755).", "the molecule O₂ in each method, in our DFT code (2 atoms): 54 s on one H200.", "the molecule H₂ in each method, in our DFT code (2 atoms): 43 s on one H200.", "single points in r²SCAN, HSE06, DD-PBE0, HISS, with the search for lower states, in our DFT code (162 atoms): 102 s on one H200.", "single points in HSE06, with the search for lower states, in our DFT code (162 atoms): 33 s on one H200."]}